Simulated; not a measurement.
{"material": "amorphous SiO₂/largely crystalline HfO₂ with an oxide layer of 75% Ra and 25% Y", "family": "dipole layers between amorphous silica and largely crystalline hafnia", "design": {"dopant": "Ra", "codopant": "Y", "share": 25}, "added_cations_1e14_per_cm2": {"Ra": 5.44, "Y": 1.81}, "method": "Learned potentials made this structure. NEP89 quenched the two films, and PET-MAD relaxed them, and then, with every mass set to 25 u, melted the middle of the stack at 5000 K, held it at 3200 K for 4.5 ps, cooled it to 1400 K in 9 ps and then to 100 K, and relaxed it. r²SCAN at 500 eV (PAW, Γ point, dipole correction) then relaxed it for up to 12 steps, towards 0.12 eV/Å. Atoms tagged 0 stayed where the potentials put them, and those tagged 2 moved as one body. The undoped stacks' and crystalline oxides' values were calculated beforehand in the DFT code, with the same PAW files. A threshold shift is the vacuum step of a blank, which is the same stack with a layer of HfO₂, less this stack's.", "check_against_measurements": "This method missed its check: for six elements, differences between mean shifts were 0.32 V off, where 0.25 was allowed and predicting no change gives 0.44. That supports a large change's direction, and not its size. The other quantities are unchecked. No measured shift was compared for Ra. Measured with Y alone, in other stacks: −0.14 V for 0.1 nm of its oxide, and −0.22 V for 0.7 nm (Zheng et al., IEEE Transactions on Electron Devices, 2022).", "limits": "There is no silicon channel, gate metal or fixed charge, and the layer was put at the interface by hand. The potentials have no explicit long-range electrostatics. PET-MAD's energies favour large dipoles more than r²SCAN's do, so it probably exaggerates differences between layers. The slab's free faces can set its gap. The melt's height is fixed by an assumed volume for each oxide, which the added thickness mostly repeats.", "note": "This is one small glass. Its step scatters from glass to glass by 0.6 to 1.2 V, depending on the layer, so only the mean of many is a prediction. A state's shares are as the DFT code divides it among the atoms, and another division would give other shares.", "zero_of_the_shifts": "The blank only adds HfO₂ to HfO₂, which should shift nothing, yet its vacuum step lies 0.26 ± 0.05 V from that of the stack with no layer, for an unknown cause. So the zero of these shifts is unsure by about that much, and those from the blank were mostly more negative than the measured ones.", "threshold_shift_of_all_cells_V": {"mean": -0.952, "standard_error": 0.089, "cells": 128, "mean_from_the_stack_with_no_layer": -0.687}, "r2SCAN": {"vacuum_step_hafnia_less_silica_eV": -0.75, "slab_gap_eV": 3.827, "highest_filled_state_shares": {"Si": 0.0, "O": 0.93, "Hf": 0.05, "Ra": 0.01, "Y": 0.01}, "lowest_empty_state_shares": {"Si": 0.0, "O": 0.47, "Hf": 0.36, "Ra": 0.16, "Y": 0.0}, "threshold_shift_V": -0.794, "largest_force_left_eV_per_angstrom": 0.105, "dopants": {"Ra": {"effective_coordination_number": 6.02, "oxygen_bond_angstrom": 2.804, "share_of_its_oxygens_on_Si": 0.23, "share_of_its_oxygens_on_Hf": 0.83}, "Y": {"effective_coordination_number": 5.04, "oxygen_bond_angstrom": 2.275, "share_of_its_oxygens_on_Si": 0.36, "share_of_its_oxygens_on_Hf": 0.64}}, "Si_O_Si_bridges": 44, "oxygens_on_one_Si": 8, "O_O_bonds": 0}, "structure_from_the_learned_potentials": {"cell_angstrom": [10.5, 10.5, 30.0], "elements": "Si O Si Si Si O O O O Si O O Si O O O O O Si O O Si O O Si Si O Si O Si O O O O Si O O Si O Si O O O Si Si O Si Si Si O Si O O O Si O O O O O O O O Si O O O O O Si O O Hf O Hf O O O O O O Hf O O O Hf Hf O Hf O O Hf Hf Hf O O Hf O Hf O O Hf Hf Hf O Hf O O O Hf O O Hf Hf Hf O O O O O O Hf O O Hf O O O O O O O O O O Hf O O Hf Hf O O O O O Ra Ra O Ra Ra Ra O O O O O O O Ra Y Y", "tags": "00001001110001000001110011011001110110111000011011000011100110111100100022121212221221212222211121112112212222112212212112211122222111111211111111111111111111111", "positions_angstrom": [[8.664, 9.329, 6.307], [10.185, 8.838, 6.246], [7.684, 6.596, 6.16], [7.259, 2.282, 8.586], [8.972, 8.662, 11.253], [2.057, 10.131, 6.228], [5.978, 1.662, 7.792], [3.043, 5.597, 11.605], [4.66, 7.704, 12.057], [2.848, 2.384, 9.164], [9.453, 3.037, 5.313], [3.985, 9.291, 7.703], [4.941, 5.082, 6.333], [10.251, 0.124, 9.276], [10.035, 4.465, 7.562], [1.264, 8.725, 8.291], [8.048, 9.364, 7.827], [1.68, 3.224, 8.359], [7.469, 8.053, 8.626], [3.786, 10.392, 12.255], [3.608, 7.357, 9.683], [2.4, 0.481, 11.594], [6.226, 5.941, 5.817], [8.746, 0.332, 5.696], [5.306, 4.433, 9.275], [4.172, 6.553, 10.989], [8.416, 2.32, 7.47], [9.278, 0.948, 10.285], [4.154, 3.305, 9.458], [5.539, 1.998, 6.246], [4.389, 0.881, 5.976], [9.097, 4.192, 12.094], [10.366, 8.262, 10.525], [7.807, 1.342, 9.771], [3.386, 0.126, 7.017], [2.593, 1.816, 10.673], [0.255, 4.822, 9.97], [2.026, 5.938, 6.18], [9.009, 10.332, 11.467], [4.977, 9.326, 11.83], [6.763, 3.704, 9.202], [6.88, 1.986, 5.323], [7.811, 8.13, 5.558], [4.512, 8.522, 9.004], [0.859, 4.606, 8.476], [10.1, 2.276, 10.677], [2.247, 4.833, 12.785], [1.22, 8.806, 6.67], [10.374, 3.793, 11.16], [5.33, 5.493, 10.515], [9.922, 4.499, 5.933], [8.8, 5.603, 5.538], [1.813, 5.718, 7.781], [5.887, 7.891, 8.485], [8.713, 3.133, 13.353], [1.152, 3.831, 12.129], [6.19, 9.835, 12.747], [4.932, 5.23, 7.936], [3.539, 5.602, 5.714], [1.897, 9.8, 10.621], [1.528, 0.894, 12.854], [0.9, 5.006, 5.417], [4.986, 9.533, 10.211], [0.707, 9.345, 9.643], [7.83, 8.171, 10.206], [8.77, 8.267, 12.784], [4.967, 3.49, 6.022], [1.839, 7.519, 5.927], [7.844, 1.873, 12.892], [8.409, 1.913, 5.899], [7.998, 6.759, 7.774], [3.024, 1.074, 8.26], [6.158, 5.28, 23.161], [7.27, 3.531, 22.871], [7.349, 0.089, 20.534], [9.991, 0.028, 22.673], [4.247, 10.337, 17.694], [7.601, 1.782, 24.685], [0.847, 0.944, 15.885], [4.792, 1.778, 24.637], [9.99, 3.524, 22.669], [3.494, 0.028, 24.26], [6.137, 9.05, 20.995], [2.022, 0.027, 22.868], [7.272, 0.033, 22.871], [2.558, 10.443, 16.708], [0.907, 1.778, 23.15], [1.12, 9.681, 18.47], [0.908, 8.778, 23.153], [2.35, 8.779, 24.683], [2.349, 1.78, 24.676], [8.746, 3.528, 24.258], [0.908, 5.277, 23.151], [7.216, 3.706, 16.227], [9.32, 3.401, 16.769], [7.017, 10.395, 18.573], [6.159, 8.782, 23.159], [0.487, 3.845, 18.847], [9.511, 5.072, 17.882], [6.097, 5.042, 20.849], [4.742, 0.031, 22.677], [0.305, 7.08, 20.602], [0.691, 2.411, 17.358], [8.746, 0.03, 24.26], [7.603, 5.279, 24.687], [0.002, 0.052, 19.986], [10.044, 1.779, 24.629], [4.793, 5.279, 24.636], [2.021, 7.028, 22.869], [6.156, 1.781, 23.16], [4.835, 3.182, 19.129], [1.011, 8.912, 21.026], [3.495, 7.027, 24.261], [3.492, 3.528, 24.26], [1.007, 7.79, 17.728], [9.989, 7.027, 22.669], [4.792, 8.778, 24.633], [3.075, 3.717, 13.657], [2.349, 5.278, 24.682], [2.421, 1.655, 18.018], [7.043, 2.616, 18.021], [8.748, 7.028, 24.261], [7.602, 8.784, 24.687], [6.961, 1.613, 15.693], [9.976, 3.332, 20.58], [0.644, 5.18, 21.089], [4.741, 7.028, 22.676], [10.044, 5.276, 24.626], [4.741, 3.528, 22.678], [2.021, 3.53, 22.864], [10.044, 8.773, 24.629], [7.824, 4.115, 14.315], [1.882, 6.938, 19.259], [8.96, 9.402, 20.281], [6.054, 1.647, 21.011], [8.104, 0.716, 17.151], [9.711, 7.028, 18.983], [7.27, 7.032, 22.876], [6.686, 3.294, 19.964], [1.542, 2.183, 14.416], [0.809, 1.738, 20.914], [3.384, 1.223, 15.332], [8.563, 1.882, 20.542], [1.636, 5.914, 13.789], [2.284, 8.401, 16.384], [5.183, 2.097, 13.396], [3.641, 10.083, 20.309], [8.525, 9.853, 15.813], [3.205, 5.54, 15.865], [3.348, 4.54, 20.498], [6.96, 7.165, 19.376], [9.811, 1.067, 18.289], [8.54, 4.477, 19.681], [10.09, 2.667, 14.037], [5.246, 3.798, 16.034], [0.236, 6.228, 16.715], [7.701, 5.507, 17.115], [1.568, 3.554, 15.97], [9.64, 6.322, 14.272], [8.071, 10.318, 13.725], [4.784, 1.981, 17.328]]}, "structure_after_r2SCAN": {"cell_angstrom": [10.5, 10.5, 30.0], "elements": "Si O Si Si Si O O O O Si O O Si O O O O O Si O O Si O O Si Si O Si O Si O O O O Si O O Si O Si O O O Si Si O Si Si Si O Si O O O Si O O O O O O O O Si O O O O O Si O O Hf O Hf O O O O O O Hf O O O Hf Hf O Hf O O Hf Hf Hf O O Hf O Hf O O Hf Hf Hf O Hf O O O Hf O O Hf Hf Hf O O O O O O Hf O O Hf O O O O O O O O O O Hf O O Hf Hf O O O O O Ra Ra O Ra Ra Ra O O O O O O O Ra Y Y", "tags": "00001001110001000001110011011001110110111000011011000011100110111100100022121212221221212222211121112112212222112212212112211122222111111211111111111111111111111", "positions_angstrom": [[8.664, 9.329, 6.307], [10.185, 8.838, 6.246], [7.684, 6.596, 6.16], [7.259, 2.282, 8.586], [8.944, 8.676, 11.254], [2.057, 10.131, 6.228], [5.978, 1.662, 7.792], [2.992, 5.578, 11.576], [4.576, 7.714, 12.026], [2.838, 2.377, 9.178], [9.453, 3.037, 5.313], [3.985, 9.291, 7.703], [4.941, 5.082, 6.333], [10.215, 0.114, 9.233], [10.035, 4.465, 7.562], [1.264, 8.725, 8.291], [8.048, 9.364, 7.827], [1.68, 3.224, 8.359], [7.469, 8.053, 8.626], [3.699, 10.404, 12.264], [3.592, 7.346, 9.64], [2.314, 0.506, 11.621], [6.226, 5.941, 5.817], [8.746, 0.332, 5.696], [5.292, 4.434, 9.28], [4.11, 6.548, 10.972], [8.416, 2.32, 7.47], [9.256, 0.939, 10.261], [4.151, 3.295, 9.443], [5.539, 1.998, 6.246], [4.389, 0.881, 5.976], [8.96, 4.182, 12.007], [10.318, 8.252, 10.491], [7.776, 1.317, 9.75], [3.386, 0.126, 7.017], [2.555, 1.819, 10.671], [0.2, 4.832, 9.939], [2.026, 5.938, 6.18], [9.0, 10.336, 11.442], [4.886, 9.341, 11.835], [6.755, 3.707, 9.194], [6.88, 1.986, 5.323], [7.811, 8.13, 5.558], [4.512, 8.522, 9.004], [0.859, 4.606, 8.476], [10.058, 2.287, 10.601], [2.114, 4.875, 12.752], [1.22, 8.806, 6.67], [10.275, 3.801, 11.126], [5.296, 5.501, 10.511], [9.922, 4.499, 5.933], [8.8, 5.603, 5.538], [1.813, 5.718, 7.781], [5.887, 7.891, 8.485], [8.548, 3.15, 13.3], [1.061, 3.846, 12.072], [6.107, 9.815, 12.742], [4.932, 5.23, 7.936], [3.539, 5.602, 5.714], [1.829, 9.822, 10.635], [1.424, 0.96, 12.851], [0.9, 5.006, 5.417], [4.935, 9.543, 10.209], [0.67, 9.344, 9.639], [7.805, 8.172, 10.202], [8.712, 8.289, 12.776], [4.967, 3.49, 6.022], [1.839, 7.519, 5.927], [7.775, 1.828, 12.849], [8.409, 1.913, 5.899], [7.998, 6.759, 7.774], [3.024, 1.074, 8.26], [5.68, 5.414, 23.136], [6.792, 3.664, 22.846], [6.888, 0.193, 20.505], [9.514, 0.162, 22.648], [3.91, 10.496, 17.662], [7.123, 1.915, 24.66], [0.546, 1.053, 15.841], [4.314, 1.912, 24.612], [9.512, 3.657, 22.644], [3.016, 0.161, 24.235], [5.684, 9.175, 20.989], [1.544, 0.161, 22.843], [6.794, 0.166, 22.846], [2.22, 10.533, 16.708], [0.429, 1.911, 23.125], [0.678, 9.78, 18.462], [0.43, 8.911, 23.128], [1.872, 8.912, 24.658], [1.871, 1.914, 24.651], [8.268, 3.661, 24.233], [0.43, 5.41, 23.126], [6.923, 3.777, 16.162], [8.999, 3.506, 16.727], [6.631, 10.47, 18.552], [5.681, 8.916, 23.134], [0.082, 3.93, 18.824], [9.144, 5.19, 17.853], [5.684, 5.163, 20.871], [4.264, 0.164, 22.652], [-0.074, 7.215, 20.561], [0.338, 2.505, 17.316], [8.268, 0.164, 24.235], [7.125, 5.412, 24.662], [-0.458, 0.173, 19.982], [9.566, 1.912, 24.604], [4.315, 5.413, 24.611], [1.543, 7.161, 22.844], [5.678, 1.915, 23.135], [4.427, 3.448, 19.057], [0.567, 9.064, 21.02], [3.017, 7.16, 24.236], [3.014, 3.661, 24.235], [0.631, 7.912, 17.704], [9.511, 7.16, 22.644], [4.314, 8.911, 24.608], [2.91, 3.793, 13.674], [1.871, 5.411, 24.657], [2.032, 1.712, 18.05], [6.647, 2.71, 17.973], [8.27, 7.162, 24.236], [7.124, 8.918, 24.662], [6.714, 1.684, 15.635], [9.561, 3.449, 20.541], [0.201, 5.306, 21.066], [4.263, 7.162, 22.651], [9.566, 5.41, 24.601], [4.263, 3.662, 22.653], [1.543, 3.663, 22.84], [9.566, 8.907, 24.604], [7.557, 4.092, 14.205], [1.518, 7.087, 19.257], [8.511, 9.504, 20.297], [5.612, 1.792, 20.96], [7.733, 0.782, 17.144], [9.336, 7.125, 18.955], [6.792, 7.165, 22.852], [6.242, 3.44, 19.916], [1.398, 2.288, 14.421], [0.383, 1.845, 20.902], [3.096, 1.317, 15.343], [8.172, 1.959, 20.513], [1.446, 5.991, 13.664], [1.974, 8.49, 16.417], [5.067, 2.174, 13.461], [3.158, 10.51, 20.279], [8.246, 9.904, 15.846], [2.916, 5.683, 15.82], [2.958, 4.887, 20.511], [6.622, 7.277, 19.463], [9.423, 1.179, 18.258], [8.114, 4.586, 19.646], [9.949, 2.836, 14.013], [4.958, 3.876, 15.947], [-0.094, 6.31, 16.696], [7.372, 5.593, 17.023], [1.354, 3.619, 16.006], [9.408, 6.226, 14.223], [7.966, 10.305, 13.737], [4.378, 2.16, 17.291]]}, "run_times": ["melt and quench of 2 cells with the learned potential PET-MAD, 64 runs (161 atoms): 4,298 to 8,013 s each on 4 vCPUs (AMD EPYC).", "r²SCAN relaxation, 128 runs (161 atoms): 317 to 2,439 s each on 16 vCPUs (AMD EPYC, Intel Xeon).", "HSE06 single point, 4 runs (161 atoms): 705 to 939 s each on 16 vCPUs (AMD EPYC, Intel Xeon)."]}